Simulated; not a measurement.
{"formula": "Na2Y2UTe6", "space_group": "C2/m", "property": "band gap", "method": {"name": "HSE06, without phonons or spin–orbit coupling", "program": "dft", "known_error": "We have no test on such magnets, and in our tests on four magnetic dioxides of actinides HSE06 missed the measured gap by 0.3 eV on average."}, "notes": ["Whether the gap is direct is judged in the zone of the magnetic cell, which is twice as large as the crystal's primitive cell and folds its bands.", "Spin–orbit coupling, which is left out, splits a partly filled f shell, and may change this gap markedly.", "The remaining notes are on the crystal's structure and ground state.", "A partly filled 5f shell has several states in r²SCAN, and a calculation can end in one that is up to 0.1 eV per atom above the lowest, with another gap and another ranking of the magnetic orders.", "The ground state's moments on uranium are the spins alone, without the orbital moments that spin–orbit coupling brings. The real moments on uranium, and their order, may be quite different, or they may vanish.", "r²SCAN+rVV10 can choose the wrong magnetic order, or give one to a crystal that really has none."], "caution": "The crystal's structure or ground state is in some doubt; see the notes after the results.", "structure": {"cell": {"a": 7.58, "b": 13.105, "c": 7.863, "beta": 108.71}, "sites": [["Na", "4g", 0, 0.1673, 0], ["Y", "4h", 0, 0.332, 0.5], ["U", "2c", 0, 0, 0.5], ["Te", "4i", 0.2541, 0, 0.2645], ["Te", "8j", 0.2473, 0.1647, 0.738]], "relaxed_in": "r²SCAN+rVV10", "starting_structure": "a calculated one from the Alexandria database"}, "values": {"band_gap_eV": 1.66, "gap_type": "indirect", "least_direct_gap_eV": 1.74, "band_gap_with_spin_orbit_eV": null}, "ground_state": {"method": "r²SCAN+rVV10", "program": "dft", "energy_above_hull_meV_per_atom": 45, "band_gap_eV": 0.67, "band_gap_with_spin_orbit_eV": 0.54, "magnetic_order": "antiferromagnetic"}, "notes_on_the_results": {"notes": ["HSE06 with spin–orbit coupling isn't set up here for magnets. The change that the coupling makes in r²SCAN+rVV10 would leave a gap of 1.53 eV, but what it does to this partly filled shell there needn't hold in HSE06.", "The remaining notes are on the crystal's structure and ground state.", "The ground state's band edges weren't searched for again with spin–orbit coupling, so its gap with that may be too wide."]}, "run_times": {"this_property": ["HSE06 single point with band energies, 2 runs (22 atoms, 12 k-points, bands at 9 k-points, spin-polarised): 40 to 63 min each on 32 vCPUs (Intel Xeon).", "PBEsol+U single point, 2 runs (22 atoms, 4 k-points, spin-polarised): 37 s to 9.4 min each on 4 vCPUs (Intel Xeon).", "PBEsol+U search for the lowest filling of the orbitals (22 atoms, 4 k-points, spin-polarised, light settings): 10 min on 4 vCPUs (Intel Xeon).", "Together these used 56 vCPU-hours."]}}